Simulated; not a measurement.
{"material": "amorphous Ga₀.₈Mg₀.₂O₁.₄ on GaN", "family": "amorphous insulators on GaN and silicon carbide", "design": {"channel": "GaN", "host": "Ga", "guest": "Mg", "share": 0.2, "nitrogen": 0}, "what": "one periodic stack of amorphous Ga₀.₈Mg₀.₂O₁.₄ and GaN(0001), with two interfaces", "formula": "Ga164Mg11H18N120O86", "method": "Quenched from the melt with the learned potential PET-MAD, and partly relaxed in r²SCAN with the channel's inner planes held. The barriers use this stack's line-up, HSE06 edges for the channel, and dielectric-dependent PBE0 edges for the vibrating glass. The channel is two mirrored halves, whose backs are capped with hydrogen and face each other across a gap.", "check_against_measurements": {"summary": "Barriers for holes were compared with 18 photoemission values from three groups, mostly of simple oxides on GaN. A change of insulator within one group's values was 0.63 eV off, against 1.03 eV for predicting no change, but among the metal oxides alone it was hardly better than predicting no change. Barriers for electrons failed the same check (1.6 eV off, no better than no change), and oxynitrides, the interface's own dipole and the other properties are unchecked.", "properties": {"barrier for holes": {"bar": "missed, with an error in a change of 0.63 eV, where 0.5 was allowed and predicting no change gives 1.03", "least_change_taken_as_resolved": "0.65 eV"}}, "failed": {"barrier for electrons": "an error in a change of 1.63 eV, against a bar of 0.50 and 1.60 for predicting no change"}}, "known_limit": "Against 12 measured cases on GaN and SiC, ten of this method's conduction edges were within about 0.8 eV, as often high as low. MgO's was about 3 eV too low, and that of an oxide of Al and Ti 1.5 eV too high. So a change in the barrier for electrons between insulators was no better than predicting none.", "caveats": ["By our own rule, a cell is partly crystallised if its cations' strongest Bragg peak is over half a perfect crystal's. Glassy ones have 0.15 to 0.4 of it, and some lie between.", "The hybrid's gaps of these glasses can miss those of real films by about 2 eV either way. Silica's is 9.9 eV against a measured 8.9 (Afanas'ev and Stesmans, 2000), and MgO's barriers on GaN are 2.3 eV for holes and 0.1 for electrons, against a measured 1.2 and 2.8 (Supardan and colleagues, 2019)."], "against_photoemission": "This very pair wasn't compared. In the check's Ga₂O₃ on GaN, the insulator's conduction edge over the channel's valence edge is 0.38 eV below one group's measured value, and the barrier for holes is within 0.1 eV of one group's measured value. This design may miss by another amount.", "quench_ps": 13.8, "partly_crystallised": false, "strongest_bragg_peak_of_the_cations": 0.166, "barriers_ev": {"electrons": 0.86, "holes": 0.886}, "r2scan_gap_at_one_k_point_ev": 1.863, "largest_force_left_ev_angstrom": 0.061, "structure_from_learned_potential": {"lattice_angstrom": [[9.567, 5.524, 0.0], [-9.567, 5.524, 0.0], [0.0, 0.0, 48.135]], "sites_fractional": [["Ga", 0.0039, 0.5096, 0.5834], ["Ga", 0.1697, 0.8408, 0.5834], ["Ga", 0.003, 0.006, 0.582], ["Ga", 0.1681, 0.3384, 0.5824], ["Ga", 0.34, 0.6711, 0.5827], ["Ga", 0.3382, 0.1763, 0.5842], ["Ga", 0.5052, 0.5052, 0.5808], ["Ga", 0.6707, 0.8369, 0.5799], ["Ga", 0.4992, 0.0017, 0.5836], ["Ga", 0.6675, 0.3358, 0.5855], ["Ga", 0.8352, 0.6713, 0.5825], ["Ga", 0.8341, 0.1716, 0.5811], ["N", 0.173, 0.6739, 0.57], ["N", 0.3364, 0.0074, 0.5705], ["N", 0.1696, 0.1727, 0.5697], ["N", 0.3349, 0.5022, 0.5691], ["N", 0.5023, 0.8369, 0.5691], ["N", 0.5046, 0.3371, 0.5695], ["N", 0.6713, 0.6711, 0.5681], ["N", 0.8371, 0.0057, 0.5684], ["N", 0.6657, 0.1696, 0.5702], ["N", 0.8343, 0.5024, 0.5707], ["N", 0.0023, 0.8389, 0.5691], ["N", 0.0013, 0.3409, 0.5697], ["Ga", 0.1676, 0.6678, 0.5293], ["Ga", 0.3337, 0.0011, 0.5296], ["Ga", 0.1675, 0.1674, 0.5291], ["Ga", 0.3333, 0.5002, 0.5287], ["Ga", 0.4997, 0.8338, 0.5287], ["Ga", 0.5008, 0.3331, 0.5292], ["Ga", 0.6676, 0.667, 0.5281], ["Ga", 0.8343, 0.0009, 0.5283], ["Ga", 0.6659, 0.1673, 0.5294], ["Ga", 0.833, 0.4996, 0.5296], ["Ga", 0.0004, 0.834, 0.5289], ["Ga", 0.0004, 0.3348, 0.529], ["N", 0.0, 0.5, 0.5156], ["N", 0.1667, 0.8333, 0.5156], ["N", 0.0, 0.0, 0.5156], ["N", 0.1667, 0.3333, 0.5156], ["N", 0.3333, 0.6667, 0.5156], ["N", 0.3333, 0.1667, 0.5156], ["N", 0.5, 0.5, 0.5156], ["N", 0.6667, 0.8333, 0.5156], ["N", 0.5, 0.0, 0.5156], ["N", 0.6667, 0.3333, 0.5156], ["N", 0.8333, 0.6667, 0.5156], ["N", 0.8333, 0.1667, 0.5156], ["Ga", 0.0, 0.5, 0.475], ["Ga", 0.1667, 0.8333, 0.475], ["Ga", 0.0, 0.0, 0.475], ["Ga", 0.1667, 0.3333, 0.475], ["Ga", 0.3333, 0.6667, 0.475], ["Ga", 0.3333, 0.1667, 0.475], ["Ga", 0.5, 0.5, 0.475], ["Ga", 0.6667, 0.8333, 0.475], ["Ga", 0.5, 0.0, 0.475], ["Ga", 0.6667, 0.3333, 0.475], ["Ga", 0.8333, 0.6667, 0.475], ["Ga", 0.8333, 0.1667, 0.475], ["N", 0.1667, 0.6667, 0.4617], ["N", 0.3333, 1.0, 0.4617], ["N", 0.1667, 0.1667, 0.4617], ["N", 0.3333, 0.5, 0.4617], ["N", 0.5, 0.8333, 0.4617], ["N", 0.5, 0.3333, 0.4617], ["N", 0.6667, 0.6667, 0.4617], ["N", 0.8333, 1.0, 0.4617], ["N", 0.6667, 0.1667, 0.4617], ["N", 0.8333, 0.5, 0.4617], ["N", 0.0, 0.8333, 0.4617], ["N", 1.0, 0.3333, 0.4617], ["Ga", 0.1667, 0.6667, 0.421], ["Ga", 0.3333, 1.0, 0.421], ["Ga", 0.1667, 0.1667, 0.421], ["Ga", 0.3333, 0.5, 0.421], ["Ga", 0.5, 0.8333, 0.421], ["Ga", 0.5, 0.3333, 0.421], ["Ga", 0.6667, 0.6667, 0.421], ["Ga", 0.8333, 1.0, 0.421], ["Ga", 0.6667, 0.1667, 0.421], ["Ga", 0.8333, 0.5, 0.421], ["Ga", 0.0, 0.8333, 0.421], ["Ga", 1.0, 0.3333, 0.421], ["N", 0.0, 0.5, 0.4077], ["N", 0.1667, 0.8333, 0.4077], ["N", 0.0, 0.0, 0.4077], ["N", 0.1667, 0.3333, 0.4077], ["N", 0.3333, 0.6667, 0.4077], ["N", 0.3333, 0.1667, 0.4077], ["N", 0.5, 0.5, 0.4077], ["N", 0.6667, 0.8333, 0.4077], ["N", 0.5, 0.0, 0.4077], ["N", 0.6667, 0.3333, 0.4077], ["N", 0.8333, 0.6667, 0.4077], ["N", 0.8333, 0.1667, 0.4077], ["Ga", 0.0, 0.5, 0.3671], ["Ga", 0.1667, 0.8333, 0.3671], ["Ga", 0.0, 0.0, 0.3671], ["Ga", 0.1667, 0.3333, 0.3671], ["Ga", 0.3333, 0.6667, 0.3671], ["Ga", 0.3333, 0.1667, 0.3671], ["Ga", 0.5, 0.5, 0.3671], ["Ga", 0.6667, 0.8333, 0.3671], ["Ga", 0.5, 0.0, 0.3671], ["Ga", 0.6667, 0.3333, 0.3671], ["Ga", 0.8333, 0.6667, 0.3671], ["Ga", 0.8333, 0.1667, 0.3671], ["N", 0.1667, 0.6667, 0.3538], ["N", 0.3333, 1.0, 0.3538], ["N", 0.1667, 0.1667, 0.3538], ["N", 0.3333, 0.5, 0.3538], ["N", 0.5, 0.8333, 0.3538], ["N", 0.5, 0.3333, 0.3538], ["N", 0.6667, 0.6667, 0.3538], ["N", 0.8333, 1.0, 0.3538], ["N", 0.6667, 0.1667, 0.3538], ["N", 0.8333, 0.5, 0.3538], ["N", 0.0, 0.8333, 0.3538], ["N", 1.0, 0.3333, 0.3538], ["H", 0.3333, 1.0, 0.3326], ["H", 0.1667, 0.1667, 0.3326], ["H", 0.3333, 0.5, 0.3326], ["H", 0.5, 0.8333, 0.3326], ["H", 0.6667, 0.6667, 0.3326], ["H", 0.6667, 0.1667, 0.3326], ["H", 0.8333, 0.5, 0.3326], ["H", 0.0, 0.8333, 0.3326], ["H", 1.0, 0.3333, 0.3326], ["Ga", 0.0022, 0.4977, 0.0016], ["Ga", 0.1695, 0.8322, 0.0004], ["Ga", 0.004, 0.9997, 0.9977], ["Ga", 0.1642, 0.3303, 0.9983], ["Ga", 0.3364, 0.6656, 0.9994], ["Ga", 0.3353, 0.173, 0.0014], ["Ga", 0.5015, 0.5017, 0.0027], ["Ga", 0.6701, 0.8331, 0.9998], ["Ga", 0.4984, 0.9964, 0.0012], ["Ga", 0.6659, 0.3308, 0.0023], ["Ga", 0.8365, 0.6652, 0.0015], ["Ga", 0.8329, 0.1675, 0.0006], ["N", 0.1696, 0.6661, 0.0135], ["N", 0.333, 0.0022, 0.0128], ["N", 0.1637, 0.1641, 0.0131], ["N", 0.3303, 0.4956, 0.0133], ["N", 0.5043, 0.8332, 0.0137], ["N", 0.5021, 0.3354, 0.0149], ["N", 0.6713, 0.6685, 0.0142], ["N", 0.8376, 0.0009, 0.0116], ["N", 0.6652, 0.1632, 0.0142], ["N", 0.8344, 0.4979, 0.0138], ["N", 0.0037, 0.8351, 0.0132], ["N", 0.9992, 0.3314, 0.014], ["Ga", 0.1676, 0.6667, 0.054], ["Ga", 0.3332, 0.0003, 0.0539], ["Ga", 0.1654, 0.1663, 0.0536], ["Ga", 0.3319, 0.499, 0.0537], ["Ga", 0.5007, 0.833, 0.054], ["Ga", 0.5001, 0.3335, 0.0549], ["Ga", 0.6675, 0.6674, 0.0544], ["Ga", 0.8344, 0.0, 0.0532], ["Ga", 0.6667, 0.1659, 0.0544], ["Ga", 0.8337, 0.4999, 0.0544], ["Ga", 0.0011, 0.8346, 0.0538], ["Ga", 0.0003, 0.333, 0.0541], ["N", 0.0, 0.5, 0.0673], ["N", 0.1667, 0.8333, 0.0673], ["N", 0.0, 0.0, 0.0673], ["N", 0.1667, 0.3333, 0.0673], ["N", 0.3333, 0.6667, 0.0673], ["N", 0.3333, 0.1667, 0.0673], ["N", 0.5, 0.5, 0.0673], ["N", 0.6667, 0.8333, 0.0673], ["N", 0.5, 0.0, 0.0673], ["N", 0.6667, 0.3333, 0.0673], ["N", 0.8333, 0.6667, 0.0673], ["N", 0.8333, 0.1667, 0.0673], ["Ga", 0.0, 0.5, 0.1079], ["Ga", 0.1667, 0.8333, 0.1079], ["Ga", 0.0, 0.0, 0.1079], ["Ga", 0.1667, 0.3333, 0.1079], ["Ga", 0.3333, 0.6667, 0.1079], ["Ga", 0.3333, 0.1667, 0.1079], ["Ga", 0.5, 0.5, 0.1079], ["Ga", 0.6667, 0.8333, 0.1079], ["Ga", 0.5, 0.0, 0.1079], ["Ga", 0.6667, 0.3333, 0.1079], ["Ga", 0.8333, 0.6667, 0.1079], ["Ga", 0.8333, 0.1667, 0.1079], ["N", 0.1667, 0.6667, 0.1212], ["N", 0.3333, 1.0, 0.1212], ["N", 0.1667, 0.1667, 0.1212], ["N", 0.3333, 0.5, 0.1212], ["N", 0.5, 0.8333, 0.1212], ["N", 0.5, 0.3333, 0.1212], ["N", 0.6667, 0.6667, 0.1212], ["N", 0.8333, 1.0, 0.1212], ["N", 0.6667, 0.1667, 0.1212], ["N", 0.8333, 0.5, 0.1212], ["N", 0.0, 0.8333, 0.1212], ["N", 1.0, 0.3333, 0.1212], ["Ga", 0.1667, 0.6667, 0.1619], ["Ga", 0.3333, 1.0, 0.1619], ["Ga", 0.1667, 0.1667, 0.1619], ["Ga", 0.3333, 0.5, 0.1619], ["Ga", 0.5, 0.8333, 0.1619], ["Ga", 0.5, 0.3333, 0.1619], ["Ga", 0.6667, 0.6667, 0.1619], ["Ga", 0.8333, 1.0, 0.1619], ["Ga", 0.6667, 0.1667, 0.1619], ["Ga", 0.8333, 0.5, 0.1619], ["Ga", 0.0, 0.8333, 0.1619], ["Ga", 1.0, 0.3333, 0.1619], ["N", 0.0, 0.5, 0.1752], ["N", 0.1667, 0.8333, 0.1752], ["N", 0.0, 0.0, 0.1752], ["N", 0.1667, 0.3333, 0.1752], ["N", 0.3333, 0.6667, 0.1752], ["N", 0.3333, 0.1667, 0.1752], ["N", 0.5, 0.5, 0.1752], ["N", 0.6667, 0.8333, 0.1752], ["N", 0.5, 0.0, 0.1752], ["N", 0.6667, 0.3333, 0.1752], ["N", 0.8333, 0.6667, 0.1752], ["N", 0.8333, 0.1667, 0.1752], ["Ga", 0.0, 0.5, 0.2158], ["Ga", 0.1667, 0.8333, 0.2158], ["Ga", 0.0, 0.0, 0.2158], ["Ga", 0.1667, 0.3333, 0.2158], ["Ga", 0.3333, 0.6667, 0.2158], ["Ga", 0.3333, 0.1667, 0.2158], ["Ga", 0.5, 0.5, 0.2158], ["Ga", 0.6667, 0.8333, 0.2158], ["Ga", 0.5, 0.0, 0.2158], ["Ga", 0.6667, 0.3333, 0.2158], ["Ga", 0.8333, 0.6667, 0.2158], ["Ga", 0.8333, 0.1667, 0.2158], ["N", 0.1667, 0.6667, 0.2291], ["N", 0.3333, 1.0, 0.2291], ["N", 0.1667, 0.1667, 0.2291], ["N", 0.3333, 0.5, 0.2291], ["N", 0.5, 0.8333, 0.2291], ["N", 0.5, 0.3333, 0.2291], ["N", 0.6667, 0.6667, 0.2291], ["N", 0.8333, 1.0, 0.2291], ["N", 0.6667, 0.1667, 0.2291], ["N", 0.8333, 0.5, 0.2291], ["N", 0.0, 0.8333, 0.2291], ["N", 1.0, 0.3333, 0.2291], ["H", 0.3333, 1.0, 0.2503], ["H", 0.1667, 0.1667, 0.2503], ["H", 0.3333, 0.5, 0.2503], ["H", 0.5, 0.8333, 0.2503], ["H", 0.6667, 0.6667, 0.2503], ["H", 0.6667, 0.1667, 0.2503], ["H", 0.8333, 0.5, 0.2503], ["H", 0.0, 0.8333, 0.2503], ["H", 1.0, 0.3333, 0.2503], ["O", 0.5071, 0.9773, 0.6215], ["Ga", 0.3452, 0.8932, 0.7356], ["Ga", 0.5083, 0.6625, 0.9473], ["Ga", 0.8063, 0.4101, 0.7836], ["O", 0.2681, 0.4164, 0.7163], ["O", 0.0111, 0.9807, 0.9572], ["O", 0.5259, 0.5173, 0.9644], ["O", 0.4684, 0.5886, 0.8109], ["Ga", 0.8411, 0.4627, 0.7182], ["Ga", 0.9891, 0.172, 0.6367], ["O", 0.8543, 0.6937, 0.6206], ["O", 0.1187, 0.3004, 0.9616], ["O", 0.9866, 0.5603, 0.7842], ["O", 0.162, 0.8565, 0.6211], ["Mg", 0.4726, 0.1779, 0.8985], ["Ga", 0.1702, 0.5162, 0.6359], ["O", 0.0015, 0.4942, 0.9625], ["O", 0.1935, 0.5258, 0.6732], ["O", 0.1567, 0.2832, 0.8559], ["Mg", 0.6256, 0.1326, 0.7369], ["O", 0.982, 0.8636, 0.6619], ["O", 0.4951, 0.0017, 0.9627], ["O", 0.1384, 0.3423, 0.6213], ["O", 0.5452, 0.6704, 0.7096], ["Mg", 0.5977, 0.5421, 0.6896], ["O", 0.2769, 0.7176, 0.8165], ["Ga", 0.3374, 0.9137, 0.9382], ["O", 0.3125, 0.0582, 0.9258], ["O", 0.8723, 0.6783, 0.9633], ["Ga", 0.986, 0.3285, 0.9456], ["O", 0.1041, 0.4165, 0.7982], ["O", 0.7188, 0.4596, 0.8112], ["Ga", 0.6731, 0.8417, 0.6895], ["O", 0.7017, 0.5626, 0.8658], ["Ga", 0.8824, 0.0222, 0.74], ["O", 0.0306, 0.1507, 0.8095], ["Ga", 0.5091, 0.3584, 0.9483], ["O", 0.6369, 0.2515, 0.8521], ["O", 0.6223, 0.1433, 0.9109], ["O", 0.1773, 0.8109, 0.9616], ["O", 0.1908, 0.5504, 0.8865], ["Mg", 0.7764, 0.2261, 0.8852], ["O", 0.0246, 0.2172, 0.7496], ["O", 0.3347, 0.2309, 0.9649], ["O", 0.9783, 0.5347, 0.8465], ["O", 0.1213, 0.8854, 0.7138], ["Ga", 0.9467, 0.7838, 0.6968], ["Ga", 0.2205, 0.3439, 0.6806], ["O", 0.4808, 0.0812, 0.8145], ["O", 0.6458, 0.3338, 0.6234], ["O", 0.634, 0.3078, 0.9643], ["Ga", 0.8411, 0.8106, 0.9443], ["O", 0.6776, 0.8364, 0.6185], ["O", 0.3051, 0.7489, 0.7097], ["O", 0.5745, 0.9107, 0.8141], ["O", 0.6427, 0.1157, 0.6648], ["Ga", 0.678, 0.2997, 0.6592], ["Mg", 0.2291, 0.3336, 0.8139], ["Ga", 0.015, 0.5297, 0.886], ["O", 0.23, 0.8843, 0.7653], ["O", 0.0007, 0.0227, 0.6213], ["O", 0.7968, 0.6085, 0.7134], ["O", 0.7546, 0.0702, 0.7171], ["Ga", 0.1143, 0.944, 0.7506], ["Ga", 0.828, 0.1718, 0.6855], ["O", 0.0006, 0.0061, 0.866], ["Ga", 0.4467, 0.7281, 0.8276], ["Ga", 0.9649, 0.1215, 0.845], ["Ga", 0.2163, 0.2844, 0.7456], ["Ga", 0.4555, 0.199, 0.8367], ["Ga", 0.2833, 0.076, 0.7012], ["O", 0.5254, 0.5206, 0.6184], ["O", 0.4167, 0.3254, 0.8219], ["O", 0.6735, 0.7056, 0.6629], ["Ga", 0.9477, 0.2194, 0.7867], ["O", 0.3686, 0.6793, 0.9627], ["O", 0.9688, 0.3247, 0.9079], ["O", 0.5213, 0.8342, 0.6653], ["O", 0.2265, 0.1286, 0.7365], ["O", 0.3114, 0.9902, 0.6682], ["O", 0.5995, 0.528, 0.7671], ["Ga", 0.6477, 0.1595, 0.9472], ["O", 0.4711, 0.6259, 0.9112], ["O", 0.5715, 0.3847, 0.9132], ["O", 0.322, 0.6217, 0.7554], ["O", 0.0089, 0.6574, 0.6754], ["O", 0.5, 0.9568, 0.7603], ["O", 0.8034, 0.1314, 0.8521], ["Ga", 0.3691, 0.6972, 0.8933], ["Ga", 0.6739, 0.9936, 0.6362], ["Ga", 0.1902, 0.1169, 0.9392], ["O", 0.0307, 0.5481, 0.6222], ["O", 0.6863, 0.8132, 0.961], ["O", 0.7957, 0.0512, 0.7709], ["Ga", 0.1285, 0.621, 0.6945], ["O", 0.8167, 0.4227, 0.8863], ["O", 0.3977, 0.4675, 0.6632], ["Ga", 0.0905, 0.5628, 0.8156], ["O", 0.3157, 0.3811, 0.7752], ["Mg", 0.1841, 0.0278, 0.6443], ["O", 0.8003, 0.2524, 0.8004], ["O", 0.4344, 0.0663, 0.7183], ["Ga", 0.4996, 0.6489, 0.6419], ["O", 0.745, 0.3415, 0.7476], ["O", 0.3329, 0.1979, 0.6221], ["O", 0.3426, 0.1348, 0.8675], ["O", 0.8006, 0.995, 0.6631], ["O", 0.9377, 0.8988, 0.759], ["O", 0.8165, 0.1892, 0.9621], ["O", 0.5654, 0.3648, 0.6727], ["Ga", 0.6654, 0.1219, 0.8262], ["Mg", 0.6166, 0.6708, 0.8816], ["Ga", 0.3672, 0.6192, 0.7185], ["O", 0.3583, 0.8389, 0.9076], ["Ga", 0.4629, 0.3583, 0.6407], ["O", 0.8142, 0.3442, 0.6873], ["Ga", 0.7689, 0.4545, 0.8485], ["O", 0.4898, 0.7285, 0.8636], ["O", 0.6102, 0.758, 0.763], ["O", 0.0157, 0.2455, 0.6722], ["Ga", 0.5576, 0.4689, 0.8029], ["Ga", 0.4521, 0.5786, 0.7712], ["O", 0.7586, 0.7093, 0.9133], ["O", 0.2301, 0.1775, 0.6771], ["Mg", 0.117, 0.5232, 0.7609], ["O", 0.1878, 0.2134, 0.909], ["Ga", 0.0135, 0.7091, 0.6387], ["Ga", 0.1802, 0.1366, 0.8735], ["Mg", 0.1516, 0.3577, 0.8926], ["Ga", 0.0181, 0.6567, 0.9472], ["Mg", 0.7446, 0.7111, 0.7468], ["Ga", 0.4481, 0.9569, 0.6602], ["O", 0.8262, 0.8683, 0.7122], ["O", 0.8293, 0.1574, 0.6198], ["O", 0.9778, 0.6404, 0.911], ["O", 0.0286, 0.5296, 0.7255], ["Ga", 0.6224, 0.9099, 0.7774], ["Mg", 0.3653, 0.9064, 0.7952], ["Ga", 0.8308, 0.8351, 0.64], ["Ga", 0.7549, 0.5412, 0.9021], ["O", 0.3458, 0.6464, 0.6215]]}, "structure_after_r2scan": {"lattice_angstrom": [[9.567, 5.524, 0.0], [-9.567, 5.524, 0.0], [0.0, 0.0, 48.135]], "sites_fractional": [["Ga", 0.001, 0.5071, 0.5833], ["Ga", 0.1668, 0.8379, 0.5835], ["Ga", 0.0005, 0.0031, 0.5822], ["Ga", 0.1651, 0.3354, 0.5826], ["Ga", 0.3369, 0.6682, 0.5829], ["Ga", 0.3358, 0.1738, 0.5842], ["Ga", 0.5025, 0.5022, 0.5814], ["Ga", 0.6681, 0.8341, 0.5798], ["Ga", 0.4965, 0.999, 0.5834], ["Ga", 0.6663, 0.3334, 0.5854], ["Ga", 0.8326, 0.6688, 0.5823], ["Ga", 0.8313, 0.1687, 0.5812], ["N", 0.1708, 0.6718, 0.57], ["N", 0.3336, 0.005, 0.5705], ["N", 0.1672, 0.1703, 0.5698], ["N", 0.3323, 0.4995, 0.5693], ["N", 0.4996, 0.8339, 0.5691], ["N", 0.5027, 0.3351, 0.5697], ["N", 0.6682, 0.6681, 0.5682], ["N", 0.8349, 0.0033, 0.5684], ["N", 0.6633, 0.1667, 0.57], ["N", 0.8324, 0.5007, 0.5704], ["N", 1.0, 0.8368, 0.5691], ["N", 0.9987, 0.3383, 0.5697], ["Ga", 0.1675, 0.6677, 0.5294], ["Ga", 0.3334, 0.0009, 0.5297], ["Ga", 0.1672, 0.1673, 0.5292], ["Ga", 0.3331, 0.4999, 0.5289], ["Ga", 0.4993, 0.8335, 0.5288], ["Ga", 0.5006, 0.333, 0.5294], ["Ga", 0.6673, 0.6665, 0.5283], ["Ga", 0.8342, 0.0007, 0.5284], ["Ga", 0.6656, 0.167, 0.5294], ["Ga", 0.8327, 0.4995, 0.5296], ["Ga", 0.0001, 0.8339, 0.529], ["Ga", 0.0001, 0.3345, 0.5291], ["N", 0.0, 0.5, 0.5156], ["N", 0.1667, 0.8333, 0.5156], ["N", 0.0, 0.0, 0.5156], ["N", 0.1667, 0.3333, 0.5156], ["N", 0.3333, 0.6667, 0.5156], ["N", 0.3333, 0.1667, 0.5156], ["N", 0.5, 0.5, 0.5156], ["N", 0.6667, 0.8333, 0.5156], ["N", 0.5, 0.0, 0.5156], ["N", 0.6667, 0.3333, 0.5156], ["N", 0.8333, 0.6667, 0.5156], ["N", 0.8333, 0.1667, 0.5156], ["Ga", 0.0, 0.5, 0.475], ["Ga", 0.1667, 0.8333, 0.475], ["Ga", 0.0, 0.0, 0.475], ["Ga", 0.1667, 0.3333, 0.475], ["Ga", 0.3333, 0.6667, 0.475], ["Ga", 0.3333, 0.1667, 0.475], ["Ga", 0.5, 0.5, 0.475], ["Ga", 0.6667, 0.8333, 0.475], ["Ga", 0.5, 0.0, 0.475], ["Ga", 0.6667, 0.3333, 0.475], ["Ga", 0.8333, 0.6667, 0.475], ["Ga", 0.8333, 0.1667, 0.475], ["N", 0.1667, 0.6667, 0.4617], ["N", 0.3333, 1.0, 0.4617], ["N", 0.1667, 0.1667, 0.4617], ["N", 0.3333, 0.5, 0.4617], ["N", 0.5, 0.8333, 0.4617], ["N", 0.5, 0.3333, 0.4617], ["N", 0.6667, 0.6667, 0.4617], ["N", 0.8333, 1.0, 0.4617], ["N", 0.6667, 0.1667, 0.4617], ["N", 0.8333, 0.5, 0.4617], ["N", 0.0, 0.8333, 0.4617], ["N", 1.0, 0.3333, 0.4617], ["Ga", 0.1667, 0.6667, 0.421], ["Ga", 0.3333, 1.0, 0.421], ["Ga", 0.1667, 0.1667, 0.421], ["Ga", 0.3333, 0.5, 0.421], ["Ga", 0.5, 0.8333, 0.421], ["Ga", 0.5, 0.3333, 0.421], ["Ga", 0.6667, 0.6667, 0.421], ["Ga", 0.8333, 1.0, 0.421], ["Ga", 0.6667, 0.1667, 0.421], ["Ga", 0.8333, 0.5, 0.421], ["Ga", 0.0, 0.8333, 0.421], ["Ga", 1.0, 0.3333, 0.421], ["N", 0.0, 0.5, 0.4077], ["N", 0.1667, 0.8333, 0.4077], ["N", 0.0, 0.0, 0.4077], ["N", 0.1667, 0.3333, 0.4077], ["N", 0.3333, 0.6667, 0.4077], ["N", 0.3333, 0.1667, 0.4077], ["N", 0.5, 0.5, 0.4077], ["N", 0.6667, 0.8333, 0.4077], ["N", 0.5, 0.0, 0.4077], ["N", 0.6667, 0.3333, 0.4077], ["N", 0.8333, 0.6667, 0.4077], ["N", 0.8333, 0.1667, 0.4077], ["Ga", 0.0, 0.5, 0.3671], ["Ga", 0.1667, 0.8333, 0.3671], ["Ga", 0.0, 0.0, 0.3671], ["Ga", 0.1667, 0.3333, 0.3671], ["Ga", 0.3333, 0.6667, 0.3671], ["Ga", 0.3333, 0.1667, 0.3671], ["Ga", 0.5, 0.5, 0.3671], ["Ga", 0.6667, 0.8333, 0.3671], ["Ga", 0.5, 0.0, 0.3671], ["Ga", 0.6667, 0.3333, 0.3671], ["Ga", 0.8333, 0.6667, 0.3671], ["Ga", 0.8333, 0.1667, 0.3671], ["N", 0.1667, 0.6667, 0.3538], ["N", 0.3333, 1.0, 0.3538], ["N", 0.1667, 0.1667, 0.3538], ["N", 0.3333, 0.5, 0.3538], ["N", 0.5, 0.8333, 0.3538], ["N", 0.5, 0.3333, 0.3538], ["N", 0.6667, 0.6667, 0.3538], ["N", 0.8333, 1.0, 0.3538], ["N", 0.6667, 0.1667, 0.3538], ["N", 0.8333, 0.5, 0.3538], ["N", 0.0, 0.8333, 0.3538], ["N", 1.0, 0.3333, 0.3538], ["H", 0.3333, 1.0, 0.3326], ["H", 0.1667, 0.1667, 0.3326], ["H", 0.3333, 0.5, 0.3326], ["H", 0.5, 0.8333, 0.3326], ["H", 0.6667, 0.6667, 0.3326], ["H", 0.6667, 0.1667, 0.3326], ["H", 0.8333, 0.5, 0.3326], ["H", 0.0, 0.8333, 0.3326], ["H", 1.0, 0.3333, 0.3326], ["Ga", 0.001, 0.4958, 0.0011], ["Ga", 0.1677, 0.83, 1.0], ["Ga", 0.0024, 0.9976, 0.9975], ["Ga", 0.1627, 0.3287, 0.998], ["Ga", 0.3352, 0.664, 0.9993], ["Ga", 0.3335, 0.1711, 0.0012], ["Ga", 0.5004, 0.5, 0.0025], ["Ga", 0.6686, 0.8314, 0.9995], ["Ga", 0.4967, 0.9946, 0.001], ["Ga", 0.6646, 0.3293, 0.0019], ["Ga", 0.8352, 0.6635, 0.0013], ["Ga", 0.8313, 0.1658, 0.0003], ["N", 0.1682, 0.6643, 0.0134], ["N", 0.3312, 0.0002, 0.0127], ["N", 0.1622, 0.1627, 0.0129], ["N", 0.3294, 0.4941, 0.0132], ["N", 0.5032, 0.8318, 0.0136], ["N", 0.5009, 0.3336, 0.0148], ["N", 0.6703, 0.6671, 0.014], ["N", 0.8362, 0.9993, 0.0115], ["N", 0.6639, 0.1618, 0.014], ["N", 0.8333, 0.4964, 0.0136], ["N", 0.0025, 0.8334, 0.013], ["N", 0.9979, 0.3298, 0.0138], ["Ga", 0.1674, 0.6665, 0.0538], ["Ga", 0.3329, 0.0001, 0.0538], ["Ga", 0.1652, 0.1662, 0.0535], ["Ga", 0.3317, 0.4988, 0.0536], ["Ga", 0.5006, 0.8329, 0.0539], ["Ga", 0.5, 0.3334, 0.0547], ["Ga", 0.6674, 0.6672, 0.0543], ["Ga", 0.8342, 0.9999, 0.0531], ["Ga", 0.6665, 0.1658, 0.0543], ["Ga", 0.8336, 0.4997, 0.0542], ["Ga", 0.0009, 0.8344, 0.0537], ["Ga", 0.0002, 0.3329, 0.054], ["N", 0.0, 0.5, 0.0673], ["N", 0.1667, 0.8333, 0.0673], ["N", 0.0, 0.0, 0.0673], ["N", 0.1667, 0.3333, 0.0673], ["N", 0.3333, 0.6667, 0.0673], ["N", 0.3333, 0.1667, 0.0673], ["N", 0.5, 0.5, 0.0673], ["N", 0.6667, 0.8333, 0.0673], ["N", 0.5, 0.0, 0.0673], ["N", 0.6667, 0.3333, 0.0673], ["N", 0.8333, 0.6667, 0.0673], ["N", 0.8333, 0.1667, 0.0673], ["Ga", 0.0, 0.5, 0.1079], ["Ga", 0.1667, 0.8333, 0.1079], ["Ga", 0.0, 0.0, 0.1079], ["Ga", 0.1667, 0.3333, 0.1079], ["Ga", 0.3333, 0.6667, 0.1079], ["Ga", 0.3333, 0.1667, 0.1079], ["Ga", 0.5, 0.5, 0.1079], ["Ga", 0.6667, 0.8333, 0.1079], ["Ga", 0.5, 0.0, 0.1079], ["Ga", 0.6667, 0.3333, 0.1079], ["Ga", 0.8333, 0.6667, 0.1079], ["Ga", 0.8333, 0.1667, 0.1079], ["N", 0.1667, 0.6667, 0.1212], ["N", 0.3333, 1.0, 0.1212], ["N", 0.1667, 0.1667, 0.1212], ["N", 0.3333, 0.5, 0.1212], ["N", 0.5, 0.8333, 0.1212], ["N", 0.5, 0.3333, 0.1212], ["N", 0.6667, 0.6667, 0.1212], ["N", 0.8333, 1.0, 0.1212], ["N", 0.6667, 0.1667, 0.1212], ["N", 0.8333, 0.5, 0.1212], ["N", 0.0, 0.8333, 0.1212], ["N", 1.0, 0.3333, 0.1212], ["Ga", 0.1667, 0.6667, 0.1619], ["Ga", 0.3333, 1.0, 0.1619], ["Ga", 0.1667, 0.1667, 0.1619], ["Ga", 0.3333, 0.5, 0.1619], ["Ga", 0.5, 0.8333, 0.1619], ["Ga", 0.5, 0.3333, 0.1619], ["Ga", 0.6667, 0.6667, 0.1619], ["Ga", 0.8333, 1.0, 0.1619], ["Ga", 0.6667, 0.1667, 0.1619], ["Ga", 0.8333, 0.5, 0.1619], ["Ga", 0.0, 0.8333, 0.1619], ["Ga", 1.0, 0.3333, 0.1619], ["N", 0.0, 0.5, 0.1752], ["N", 0.1667, 0.8333, 0.1752], ["N", 0.0, 0.0, 0.1752], ["N", 0.1667, 0.3333, 0.1752], ["N", 0.3333, 0.6667, 0.1752], ["N", 0.3333, 0.1667, 0.1752], ["N", 0.5, 0.5, 0.1752], ["N", 0.6667, 0.8333, 0.1752], ["N", 0.5, 0.0, 0.1752], ["N", 0.6667, 0.3333, 0.1752], ["N", 0.8333, 0.6667, 0.1752], ["N", 0.8333, 0.1667, 0.1752], ["Ga", 0.0, 0.5, 0.2158], ["Ga", 0.1667, 0.8333, 0.2158], ["Ga", 0.0, 0.0, 0.2158], ["Ga", 0.1667, 0.3333, 0.2158], ["Ga", 0.3333, 0.6667, 0.2158], ["Ga", 0.3333, 0.1667, 0.2158], ["Ga", 0.5, 0.5, 0.2158], ["Ga", 0.6667, 0.8333, 0.2158], ["Ga", 0.5, 0.0, 0.2158], ["Ga", 0.6667, 0.3333, 0.2158], ["Ga", 0.8333, 0.6667, 0.2158], ["Ga", 0.8333, 0.1667, 0.2158], ["N", 0.1667, 0.6667, 0.2291], ["N", 0.3333, 1.0, 0.2291], ["N", 0.1667, 0.1667, 0.2291], ["N", 0.3333, 0.5, 0.2291], ["N", 0.5, 0.8333, 0.2291], ["N", 0.5, 0.3333, 0.2291], ["N", 0.6667, 0.6667, 0.2291], ["N", 0.8333, 1.0, 0.2291], ["N", 0.6667, 0.1667, 0.2291], ["N", 0.8333, 0.5, 0.2291], ["N", 0.0, 0.8333, 0.2291], ["N", 1.0, 0.3333, 0.2291], ["H", 0.3333, 1.0, 0.2503], ["H", 0.1667, 0.1667, 0.2503], ["H", 0.3333, 0.5, 0.2503], ["H", 0.5, 0.8333, 0.2503], ["H", 0.6667, 0.6667, 0.2503], ["H", 0.6667, 0.1667, 0.2503], ["H", 0.8333, 0.5, 0.2503], ["H", 0.0, 0.8333, 0.2503], ["H", 1.0, 0.3333, 0.2503], ["O", 0.4987, 0.9684, 0.6211], ["Ga", 0.3319, 0.8783, 0.7359], ["Ga", 0.5047, 0.6574, 0.9472], ["Ga", 0.7923, 0.3912, 0.784], ["O", 0.2555, 0.4035, 0.7167], ["O", 0.0071, 0.9758, 0.957], ["O", 0.5226, 0.5124, 0.9642], ["O", 0.4581, 0.5723, 0.8109], ["Ga", 0.828, 0.4482, 0.7187], ["Ga", 0.981, 0.164, 0.637], ["O", 0.8474, 0.689, 0.6204], ["O", 0.1171, 0.2994, 0.9613], ["O", 0.9724, 0.5419, 0.7844], ["O", 0.1543, 0.8502, 0.6211], ["Mg", 0.4661, 0.1706, 0.8982], ["Ga", 0.1619, 0.5091, 0.636], ["O", 0.9978, 0.49, 0.9621], ["O", 0.1797, 0.5142, 0.6734], ["O", 0.143, 0.2656, 0.8556], ["Mg", 0.6132, 0.1143, 0.7372], ["O", 0.9726, 0.8543, 0.6621], ["O", 0.4918, 0.9972, 0.9626], ["O", 0.1301, 0.3353, 0.6214], ["O", 0.5327, 0.6607, 0.7094], ["Mg", 0.591, 0.535, 0.69], ["O", 0.264, 0.6975, 0.8162], ["Ga", 0.3346, 0.9066, 0.938], ["O", 0.3071, 0.0491, 0.9255], ["O", 0.8696, 0.6744, 0.963], ["Ga", 0.9823, 0.3238, 0.9454], ["O", 0.088, 0.396, 0.7977], ["O", 0.7044, 0.4415, 0.8113], ["Ga", 0.6624, 0.8355, 0.6903], ["O", 0.6943, 0.5521, 0.8657], ["Ga", 0.8695, 0.0042, 0.74], ["O", 0.0124, 0.1293, 0.8093], ["Ga", 0.5041, 0.3531, 0.948], ["O", 0.6243, 0.2366, 0.8524], ["O", 0.6139, 0.1333, 0.911], ["O", 0.1733, 0.806, 0.9612], ["O", 0.1825, 0.5384, 0.8861], ["Mg", 0.7672, 0.2133, 0.8851], ["O", 0.0103, 0.1981, 0.7492], ["O", 0.331, 0.2241, 0.9645], ["O", 0.9656, 0.5147, 0.8465], ["O", 0.1091, 0.8716, 0.714], ["Ga", 0.9349, 0.7717, 0.6969], ["Ga", 0.2075, 0.333, 0.681], ["O", 0.4649, 0.0593, 0.8156], ["O", 0.65, 0.3279, 0.6229], ["O", 0.6309, 0.3045, 0.964], ["Ga", 0.8366, 0.8049, 0.944], ["O", 0.6717, 0.8305, 0.6183], ["O", 0.2913, 0.7345, 0.7101], ["O", 0.5649, 0.8934, 0.8144], ["O", 0.6331, 0.1069, 0.6642], ["Ga", 0.6697, 0.2925, 0.659], ["Mg", 0.2132, 0.3122, 0.8134], ["Ga", 0.005, 0.515, 0.886], ["O", 0.2153, 0.8674, 0.7654], ["O", 0.9963, 0.0176, 0.6214], ["O", 0.7851, 0.5946, 0.7138], ["O", 0.7337, 0.0448, 0.7155], ["Ga", 0.1022, 0.93, 0.7507], ["Ga", 0.8147, 0.159, 0.6854], ["O", 0.9884, 0.989, 0.8661], ["Ga", 0.4349, 0.7109, 0.8274], ["Ga", 0.9509, 0.1036, 0.8451], ["Ga", 0.2027, 0.269, 0.7454], ["Ga", 0.4428, 0.1818, 0.8369], ["Ga", 0.2719, 0.0623, 0.7013], ["O", 0.5153, 0.5136, 0.6191], ["O", 0.4012, 0.3046, 0.8212], ["O", 0.6635, 0.698, 0.6633], ["Ga", 0.932, 0.2008, 0.7865], ["O", 0.3662, 0.6765, 0.9625], ["O", 0.9618, 0.3151, 0.9077], ["O", 0.5112, 0.825, 0.665], ["O", 0.2154, 0.1143, 0.7366], ["O", 0.3014, 0.9797, 0.6681], ["O", 0.5859, 0.51, 0.767], ["Ga", 0.6436, 0.1554, 0.9471], ["O", 0.463, 0.6153, 0.9114], ["O", 0.5625, 0.3768, 0.9127], ["O", 0.3104, 0.607, 0.7558], ["O", 0.9966, 0.6461, 0.6753], ["O", 0.4853, 0.939, 0.7607], ["O", 0.79, 0.1139, 0.8525], ["Ga", 0.3602, 0.6852, 0.8933], ["Ga", 0.6657, 0.9856, 0.636], ["Ga", 0.1866, 0.1089, 0.939], ["O", 0.0254, 0.544, 0.6219], ["O", 0.683, 0.8085, 0.9608], ["O", 0.7788, 0.0376, 0.7694], ["Ga", 0.115, 0.6089, 0.6947], ["O", 0.806, 0.4096, 0.8867], ["O", 0.3844, 0.4585, 0.6637], ["Ga", 0.077, 0.5432, 0.8156], ["O", 0.3015, 0.3649, 0.7751], ["Mg", 0.1757, 0.0203, 0.6444], ["O", 0.7843, 0.2329, 0.8007], ["O", 0.4225, 0.051, 0.7184], ["Ga", 0.4895, 0.6422, 0.6428], ["O", 0.7322, 0.3244, 0.7479], ["O", 0.3271, 0.1917, 0.6222], ["O", 0.3313, 0.1217, 0.8678], ["O", 0.7918, 0.9851, 0.6628], ["O", 0.9253, 0.883, 0.7593], ["O", 0.8128, 0.1853, 0.9619], ["O", 0.5576, 0.3586, 0.6721], ["Ga", 0.6509, 0.1025, 0.8267], ["Mg", 0.6082, 0.659, 0.8815], ["Ga", 0.3548, 0.6065, 0.7188], ["O", 0.3498, 0.8272, 0.9075], ["Ga", 0.4472, 0.3515, 0.6417], ["O", 0.8019, 0.331, 0.6878], ["Ga", 0.7575, 0.4396, 0.8486], ["O", 0.4795, 0.7145, 0.8635], ["O", 0.5988, 0.7421, 0.763], ["O", 0.0045, 0.2337, 0.6727], ["Ga", 0.5431, 0.4503, 0.8029], ["Ga", 0.44, 0.5622, 0.7712], ["O", 0.7527, 0.7012, 0.9133], ["O", 0.2228, 0.1691, 0.6774], ["Mg", 0.1053, 0.5095, 0.7609], ["O", 0.1785, 0.2016, 0.9088], ["Ga", 0.0054, 0.7032, 0.6389], ["Ga", 0.1678, 0.1207, 0.8736], ["Mg", 0.1436, 0.3456, 0.8921], ["Ga", 0.0141, 0.652, 0.9466], ["Mg", 0.7347, 0.6954, 0.7476], ["Ga", 0.4397, 0.9495, 0.6598], ["O", 0.8165, 0.8547, 0.7121], ["O", 0.8223, 0.149, 0.6196], ["O", 0.9716, 0.6309, 0.9105], ["O", 0.0158, 0.516, 0.7257], ["Ga", 0.6089, 0.8929, 0.7774], ["Mg", 0.3488, 0.8873, 0.7954], ["Ga", 0.8208, 0.827, 0.6406], ["Ga", 0.7485, 0.5321, 0.9019], ["O", 0.3377, 0.6388, 0.6216]]}, "definitions": "The barrier for holes is the channel's valence edge less the insulator's, and that for electrons is the insulator's conduction edge less the channel's. By our own rule, the glass's valence edge passes over one filled level for every 20 anions, which in oxides usually puts it 0.2 to 0.7 eV under the highest, and with nitrogen can put it further. Its conduction edge passes over up to as many empty levels that are spread over fewer than ten atoms.", "run_times": ["r²SCAN and HSE06 on the channel's crystal (4 atoms): 11 s on 16 vCPUs (Intel Xeon).", "melt, quench and vibrations of the glass with PET-MAD, 6 runs (120 atoms): 1,311 to 3,586 s each on 4 vCPUs (AMD EPYC, Intel Xeon).", "r²SCAN relaxation of the glass in the DFT code, 6 runs (120 atoms): 123 to 498 s each on 16 vCPUs (AMD EPYC, Intel Xeon).", "levels of the glass in the DFT code, once with HSE06 and twice with dielectric-dependent PBE0, 6 runs (120 atoms): 364 to 600 s each on 16 vCPUs (AMD EPYC).", "melt and quench of the insulator on the channel with PET-MAD, 10 runs (309 atoms): 1,534 to 2,349 s each on 16 vCPUs (AMD EPYC).", "r²SCAN relaxation of the stack in the DFT code, 10 runs (399 atoms): 363 to 916 s each on 16 vCPUs (Intel Xeon)."]}